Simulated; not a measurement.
{"formula": "Ca6Al3Si8N18", "space_group": "P1", "property": "magnetic ground state among collinear orders", "method": {"name": "r²SCAN", "program": "dft", "known_error": "On insulators without a U in our tests, it told rightly whether a magnet has a net moment or is an antiferromagnet in 124 of 135, missed measured ordered moments by 0.4 μB on average, and gave an order to 9 of 22 that really have none. Its competing phases and elements may have used any of our builds. Put on one zero, their energies agreed within 0.13 meV per atom in nine of ten, but about one magnetic run in fifty ended in another state."}, "notes": ["The moments are spins alone, and a site's is that within a sphere whose radius is about 0.4 of its atom's shortest bond.", "A label such as N3 counts that element's sites, in the structure's order.", "Where the moments lie on non-metals, the gap in r²SCAN can be far narrower than a hybrid functional's."], "caution": "Some of these results are doubtful; see the notes after them.", "values": {"magnetic_order": "ferromagnetic", "kind_of_order_is_decided_in_this_method": false, "net_moment_μB_per_formula_unit": 1.0, "magnetisation_T": 0.028, "site_moments_μB": {"N3": 0.42, "N17": 0.16}, "list_of_orders": [{"order": "spins opposed in half of the N3–N3 pairs at 7.53 Å and all at 7.60 Å", "energy_meV_per_magnetic_atom": -0.5}, {"order": "spins opposed in half of the N3–N3 pairs at 7.53 Å and none at 7.60 Å", "energy_meV_per_magnetic_atom": -0.4}, {"order": "spins opposed in all of the N3–N3 pairs at 7.53 Å and all at 7.60 Å", "energy_meV_per_magnetic_atom": -0.2}, {"order": "spins opposed in all of the N3–N3 pairs at 7.53 Å and none at 7.60 Å", "energy_meV_per_magnetic_atom": -0.1}, {"order": "parallel spins", "energy_meV_per_magnetic_atom": 0}]}, "structure": {"cell": {"a": 7.537, "b": 7.527, "c": 7.605, "alpha": 81.16, "beta": 79.62, "gamma": 79.94}, "sites": [["Ca", "1a", 0, 0, 0], ["Ca", "1a", 0.0239, 0.0493, 0.4222], ["Ca", "1a", 0.3139, 0.3403, 0.3359], ["Ca", "1a", 0.3457, 0.3354, 0.7507], ["Ca", "1a", 0.5603, 0.7244, 0.7174], ["Ca", "1a", 0.6826, 0.7178, 0.1008], ["Al", "1a", 0.6532, 0.3245, 0.0482], ["Al", "1a", 0.7014, 0.3943, 0.4296], ["Al", "1a", 0.9696, 0.6712, 0.3855], ["Si", "1a", 0.0312, 0.4064, 0.085], ["Si", "1a", 0.0531, 0.7217, 0.7547], ["Si", "1a", 0.2889, 0.6688, 0.0483], ["Si", "1a", 0.3545, 0.7431, 0.4181], ["Si", "1a", 0.3869, 0.0535, 0.0838], ["Si", "1a", 0.6313, 0.0072, 0.3756], ["Si", "1a", 0.7046, 0.0661, 0.7573], ["Si", "1a", 0.9396, 0.3681, 0.7118], ["N", "1a", 0.0212, 0.4925, 0.8528], ["N", "1a", 0.1122, 0.563, 0.1859], ["N", "1a", 0.1222, 0.2461, 0.5928], ["N", "1a", 0.1276, 0.7362, 0.5222], ["N", "1a", 0.1775, 0.1993, 0.1039], ["N", "1a", 0.2117, 0.7779, 0.8592], ["N", "1a", 0.3374, 0.8291, 0.1817], ["N", "1a", 0.4539, 0.9015, 0.4809], ["N", "1a", 0.4714, 0.5275, 0.4581], ["N", "1a", 0.4852, 0.5232, 0.9946], ["N", "1a", 0.4921, 0.0422, 0.869], ["N", "1a", 0.5406, 0.1364, 0.1908], ["N", "1a", 0.6897, 0.146, 0.5263], ["N", "1a", 0.7924, 0.2317, 0.8441], ["N", "1a", 0.8112, 0.3886, 0.1865], ["N", "1a", 0.8315, 0.8774, 0.2895], ["N", "1a", 0.8405, 0.5076, 0.5455], ["N", "1a", 0.8418, 0.8579, 0.7967]], "relaxed_in": "r²SCAN", "starting_structure": "a calculated one from the Materials Project"}, "ground_state": {"method": "r²SCAN", "program": "dft", "energy_above_hull_meV_per_atom": 87}, "notes_on_the_results": {"notes": ["By their coarse meshes of k-points, the list's energies can be several meV off.", "The magnetic order is undecided, since the lowest states are too close to rank with confidence. One of them has opposed spins and no net moment, and the values are for another. The spins lie 7.5 Å or more apart and hardly couple, so they would be paramagnetic at all but the lowest temperatures.", "No state is clearly lower than this one, of those found from nine collinear starts. The list's distances and energies, per magnetic atom, are from rougher runs with fewer k-points, on the structure relaxed from parallel spins. With the full k-points, and relaxed only where that promised a gain, the best other state lies 0.5 meV per magnetic atom lower. That is so slight that parallel spins are shown by convention. The gap depends on the order: in r²SCAN and on the same k-points, another state, with opposed spins and no net moment, has a gap that is 0.08 eV wider. The list leaves out further states, from −0.1 up. The atoms that count as magnetic here are 6% of the N."]}}